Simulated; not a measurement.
{"formula": "SrHg2F8", "space_group": "I422", "property": "magnetic ground state among collinear orders", "method": {"name": "r²SCAN", "program": "dft", "known_error": "On insulators without a U in our tests, it told rightly whether a magnet has a net moment or is an antiferromagnet in 124 of 135, missed measured ordered moments by 0.4 μB on average, and gave an order to 9 of 22 that really have none. Its competing phases and elements may have used any of our builds. Put on one zero, their energies agreed within 0.13 meV per atom in nine of ten, but about one magnetic run in fifty ended in another state."}, "notes": ["The moments are spins alone, and a site's is that within a sphere whose radius is about 0.4 of its atom's shortest bond.", "The values with spin–orbit coupling rest on a further run, with no atom moved and the spins started along c. All the others leave it out."], "caution": "Some of these results are doubtful; see the notes after them.", "values": {"magnetic_order": "antiferromagnetic", "kind_of_order_is_decided_in_this_method": true, "net_moment_μB_per_formula_unit": 0.0, "site_moments_μB": {"Hg": [0.34, -0.34], "F": [0.17, -0.17]}, "with_spin_orbit": {"sizes_of_spin_moments_μB": {"Hg": 0.33, "F": 0.16}}, "without_it_on_the_same_k_points": {"sizes_of_spin_moments_μB": {"Hg": 0.34, "F": 0.17}}, "list_of_orders": [{"order": "the ground state's order (spins opposed in none of the Hg–Hg pairs at 3.97 Å and all at 5.79 Å)", "energy_meV_per_magnetic_atom": -1.1}, {"order": "parallel spins", "energy_meV_per_magnetic_atom": 0}, {"order": "spins opposed in half of the Hg–Hg pairs at 3.97 Å and half at 5.79 Å", "energy_meV_per_magnetic_atom": 0.3}, {"order": "spins opposed in half of the Hg–Hg pairs at 3.97 Å and all at 5.79 Å", "energy_meV_per_magnetic_atom": 0.3}, {"order": "spins opposed in all of the Hg–Hg pairs at 3.97 Å and none at 5.79 Å", "energy_meV_per_magnetic_atom": 0.8}]}, "structure": {"cell": {"a": 5.618, "c": 11.589}, "sites": [["Sr", "2a", 0, 0, 0], ["Hg", "4d", 0, 0.5, 0.25], ["F", "16k", 0.1856, 0.2992, 0.8678]], "relaxed_in": "r²SCAN", "starting_structure": "a calculated one from the Alexandria database"}, "ground_state": {"method": "r²SCAN", "program": "dft", "energy_above_hull_meV_per_atom": 16}, "notes_on_the_results": {"notes": ["By their coarse meshes of k-points, the list's energies can be several meV off.", "Spins are parallel out to 5.62 Å, and opposed in all of the Hg–Hg pairs at 5.79 Å and in all at 7.03 Å. The spins form alternating (001) layers, 5.8 Å apart.", "This is the lowest state found from eight collinear starts. The list's distances and energies, per Hg, are from rougher runs with fewer k-points, on the structure relaxed from parallel spins. With the full k-points, and relaxed only where that promised a gain, this state lies 1.1 meV per Hg below parallel spins. Relaxing this order promised next to no gain, so its structure is the one to which the parallel start relaxed. The list leaves out further states, from +0.4 up.", "At its size, the gap in r²SCAN is typically 20 to 40% too narrow, by our tests, and can be under half the real one."]}}